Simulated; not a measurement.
{"property": "capture of carriers at a defect's level", "host": "hexagonal La₂O₃", "formula": "La2O3", "space_group": "P-3m1", "defect": "Bi on a site of La", "symbol": "Bi_La", "level": "(0/-1)", "method": "Every value is calculated by DFT, and not measured, in our plane-wave PAW DFT code. Each is under its method's name: the screened hybrid HSE06; DD-r²SCAN, which is r²SCAN with a share of 1/ε∞ = 0.225 of unscreened exact exchange; the middle-range hybrid HISS; or plain r²SCAN, whose gap is too narrow. The cell has 120 sites, on r²SCAN's lattice, with one mean-value k-point and smooth cutoffs centred on 510 eV (HSE06 and HISS) and 540 eV (DD-r²SCAN and r²SCAN). Each charge's start came from a search of many sites, shapes and spins in r²SCAN and HSE06. HSE06 relaxed those starts. To find two states that a downhill path joins, one charge's structure is then given the other charge and relaxed. Each method relaxed both states at those spins, and followed each along the line through the minima, with closed shells kept unpolarised. Lower electronic states were searched for at both minima's structures, and not at the other points. The points take a looser SCF tolerance than the default, which moved a test's energy by under 0.2 meV. Where the carrier leaves its orbital on the defect, the difference of the two curves is extended as a straight line. Levels have Kumagai and Oba's correction (Phys. Rev. B 89, 195205), and count from that method's own band edges. The ions beyond the cell are added, as a second vibration that a point charge displaces, to the relaxation energies, Huang–Rhys factors, light, barriers and cross-sections. Cross-sections follow Alkauskas, Yan and Van de Walle (Phys. Rev. B 90, 075202), on each method's anharmonic curves. All take HSE06's electron–phonon coupling with the bands within 26 meV of the edge, uncorrected for the cell's charge, and a point charge's Sommerfeld factor at HSE06's harmonic mean mass. That analysis is by our own code. There is no spin–orbit coupling, dispersion term, vibrational entropy or narrowing of the gap by vibrations.", "lab_check": {"result": "This kind missed most of the marks that were set before it was compared with measurements. Only its levels passed. The figures are HSE06's, mostly for Si, Ge and GaN, and no gate oxide or silicon nitride was checked.", "levels": "Passed in HSE06 and DD-r²SCAN, and missed in the other two. 55 of 57 were found, and missed by 0.13 eV on average (10% of the gap), and by up to 0.67. DD-r²SCAN's missed by 0.13, HISS's by 0.18 and r²SCAN's by 0.28. Differences within a host missed by 0.14 eV, which is 90% of their mean size, though those over 0.2 eV had the right sign in 93% of pairs. The only three in oxides (Ga₂O₃ and ZnO) were all about 0.4 eV too shallow (34 to 71% of their depth). HSE06's gaps of GaN and AlN are 8% too narrow, and the other hybrids' 5 to 16% too wide. Oxides' gaps may be further off.", "relaxation_energies": "Missed. 20 were too large by 0.17 eV on average (53% of the measured mean), as an offset and not a factor, and the other hybrids' were larger still. In GaN about 0.07 eV of that comes from how the measured ones are defined. Changes within a host were good to 28%, and those over 0.1 eV had the right sign in 96% of pairs. Ten phonon energies were 37% too low, largely as they leave out the ions beyond the cell.", "light": "Missed. All 16 energies were too low, by 0.45 eV on average (17%; DD-r²SCAN's missed by 12% and HISS's by 11%) and by up to 1.3 in ZnO, though changes over 0.2 eV within a host all had the right sign. Ten widths in GaN were within 11% on average, but their order was unreliable.", "cross_sections": "Missed badly. 30 of 44 got a value. The 16 that release under three times their relaxation energy were off by a median factor of 10, and by up to 10⁵. The other 14 were off by a median factor of about 6,000, and by up to 10¹⁰ or more, nearly all too low, as were all 7 at attractive centres.", "barriers": "Missed. The cross-sections' own had a value for only 11, which missed by 0.02 eV on average, or as much as their size. Of the 16 classical barriers on the curves, 8 were under 0.1 eV, and the rest were 0.12 to 2.3 eV. So a high barrier or a small cross-section here doesn't show that the real capture is slow."}, "known_error": "A random sample, of 69 levels of 25 defects, was repeated in HSE06 in a cell about twice as large, at one k-point. In gaps over 2 eV the levels moved by 0.3% of the gap on average, the relaxation energies by 1.5% of their mean and the barriers by 5% of theirs. In narrower gaps those were 1.3%, 7% and 27%, the last mostly in a few cases. Cross-sections typically moved under twofold, but at worst by over 10⁵ (in Ge). By the later, fuller set of those repeats, about one in nine distances between the minima, and one in seven Huang–Rhys factors, moved by 10% or more. Searching 26 crossings in all coordinates changed their barriers by about 20% of their mean, and lowered 5 by over 0.1 eV. In a small cell, VASP's HSE06 repeated 172 sums of the two relaxation energies to 0.3% of their mean in the wider gaps, and to 0.5% in the narrower. In one more it ended in another electronic state, and was 55% higher. A barrier that rests on an extended curve is rough. Searching 47 defects again, with three times the random moves, found a state that was over 0.1 eV lower at 5 of their 154 stable charges (3%), all in oxides.", "definitions": "Q is the mass-weighted distance along the straight line from the higher charge's minimum (x = 0) to the lower's (x = 1). A charge's relaxation energy is its energy at the other's structure above its own minimum. Its phonon energy is from the cell's curvature along Q about that minimum, and its Huang–Rhys factor counts the phonons in its relaxation. A barrier on the curves is the least classical energy at which the two states meet, with the carrier at its band's edge. Tunnelling or a crossing off the line can make a real activation energy far lower, and a repulsive centre's field adds to it. Marcus's is (released − λ)²/4λ, for the mean relaxation energy λ, where the two are within twofold. A capture is inverted if it releases more than the final charge's relaxation energy. Light's energies are vertical ones, between the level and that band's edge. They're given where they lie in the gap and both charges keep the carrier on the defect, and don't show that it glows. A width is at half height, for a Gaussian. It takes one vibration along the line for all those in the cell, and so is narrower than they would give wherever soft and stiff ones both take part. A cross-section is for direct capture by many phonons alone, into one final structure, and is the coefficient over √(3kT/m), with the density-of-states mass. It leaves out capture through excited or hydrogen-like states, other vibrations, Auger capture and light, so a real one can be far larger. The carrier is taken to be in its band, though many oxides trap holes by themselves. A host's atom between the sites, with an empty site beside it, has sometimes just swung aside by about 1 Å, with its bonds whole. A small v is a vacancy.", "notes_with_values_in_HSE06_unless_they_name_another_method": ["In this host HSE06 traps a hole with no defect, about 0.29 eV from its band's edge. So a defect binds one only by as much as its level is deeper than that.", "Some of these results are doubtful; see the notes after them."], "band_gap_eV": {"HSE06": 5.24, "DD-r²SCAN": 6.03, "HISS": 5.89, "r²SCAN": 4.23}, "level_above_valence_band_eV": {"HSE06": 5.0, "DD-r²SCAN": 5.53, "HISS": 5.68, "r²SCAN": 4.23}, "distance_between_the_minima_u½Å": {"HSE06": 2.77, "DD-r²SCAN": 2.74, "HISS": 2.75, "r²SCAN": 2.34}, "longest_move_of_an_atom_Å": {"HSE06": 0.09, "DD-r²SCAN": 0.1, "HISS": 0.1, "r²SCAN": 0.09}, "part_of_each_relaxation_energy_from_ions_beyond_the_cell_eV": 0.31, "states": [{"charge": 0, "net_spin_μB": 0, "structure_in_HSE06": "One Bi lies on a 7-fold site of La, with 4 O at 2.17 to 2.25 Å.", "relaxation_energy_eV": {"HSE06": 1.01, "DD-r²SCAN": 1.06, "HISS": 1.08, "r²SCAN": 0.86}, "phonon_energy_meV": {"HSE06": 28, "DD-r²SCAN": 29, "HISS": 29, "r²SCAN": 29}, "Huang_Rhys_factor": {"HSE06": 30.0, "DD-r²SCAN": 31.0, "HISS": 31.0, "r²SCAN": 24.0}}, {"charge": -1, "net_spin_μB": 1, "structure_in_HSE06": "One Bi lies on a 7-fold site of La, with 4 O at 2.17 to 2.25 Å.", "relaxation_is_a_rough_one_from_an_extended_curve_in": "HSE06, DD-r²SCAN, HISS and r²SCAN", "relaxation_energy_eV": {"HSE06": 0.85, "DD-r²SCAN": 0.93, "HISS": 0.91, "r²SCAN": 0.61}, "phonon_energy_meV": {"HSE06": 26, "DD-r²SCAN": 27, "HISS": 27, "r²SCAN": 24}, "Huang_Rhys_factor": {"HSE06": 26.0, "DD-r²SCAN": 27.0, "HISS": 27.0, "r²SCAN": 17.0}}], "electron_capture": {"reaction": "Bi_La(0) + e⁻ → Bi_La(-1)", "centre": "neutral", "energy_released_eV": {"HSE06": 0.23, "DD-r²SCAN": 0.51, "HISS": 0.21, "r²SCAN": 0.0}, "barrier_rests_on_an_extended_curve_in": "HSE06, DD-r²SCAN, HISS and r²SCAN", "barrier_on_the_curves_eV": {"DD-r²SCAN": 0.05}, "Marcus's_barrier_eV": {"HSE06": 0.13, "DD-r²SCAN": 0.06, "HISS": 0.15, "r²SCAN": 0.19}, "absorbed_light_that_frees_the_carrier_eV": {"HSE06": 1.25, "DD-r²SCAN": 1.56, "HISS": 1.29, "r²SCAN": 0.86}, "direct_multiphonon_cross_section_at_300_K_cm²": {"HSE06": 9.2e-16, "DD-r²SCAN": 1.4e-14, "HISS": 3.4e-16, "r²SCAN": 9.8e-17}, "its_range_among_the_hybrids_in_decades": 1.6, "in_HSE06": {"coupling_eV_per_u½Å": 0.071, "coupling_taken_at": "Bi_La(-1)", "Sommerfeld_factor_at_300_K": 1.0, "coefficient_at_300_K_cm³_per_s": 1e-08, "cross_section_cm²": {"150 K": 1.5e-16, "450 K": 2.1e-15}, "its_activation_energy_near_300_K_eV": 0.06}}, "hole_capture": {"reaction": "Bi_La(-1) + h⁺ → Bi_La(0)", "centre": "attractive", "energy_released_eV": {"HSE06": 5.0, "DD-r²SCAN": 5.53, "HISS": 5.68, "r²SCAN": 4.23}, "barrier_on_the_curves_eV": {"HSE06": "over 2.5", "DD-r²SCAN": "over 2.5", "HISS": "over 2.5", "r²SCAN": "over 2.5"}, "Marcus's_barrier_eV": {"HSE06": "over 2.5", "DD-r²SCAN": "over 2.5", "HISS": "over 2.5", "r²SCAN": "over 2.5"}, "emitted_light_eV": {"HSE06": 3.99, "DD-r²SCAN": 4.47, "HISS": 4.6, "r²SCAN": 3.37}, "its_width_at_0_K_eV": {"HSE06": 0.47, "DD-r²SCAN": 0.48, "HISS": 0.49, "r²SCAN": 0.46}, "doubts_on_the_cross_section": "In HSE06 the capture releases over three times its relaxation energy, where one vibration gives far too little, and other routes usually take over. The coupling along the line is very weak, as it is where symmetry forbids it, so other vibrations, or a band just past the edge, may carry the capture. An attractive centre often captures much faster through its hydrogen-like states.", "direct_multiphonon_cross_section_at_300_K_cm²": {"HSE06": "under 1e-24", "DD-r²SCAN": "under 1e-24", "HISS": "under 1e-24", "r²SCAN": "under 1e-24"}, "in_HSE06": {"coupling_eV_per_u½Å": 0.0022, "coupling_taken_at": "Bi_La(-1)", "Sommerfeld_factor_at_300_K": 8.5}}, "agreement_between_methods": {"the_level_lies": {"in the gap's upper half": "HSE06, DD-r²SCAN and HISS", "outside the gap": "r²SCAN"}, "the_lower_barrier_on_the_curves_is": {"the electron's": "HSE06, DD-r²SCAN, HISS and r²SCAN"}, "the_electron's_capture_is": {"not inverted": "HSE06, DD-r²SCAN, HISS and r²SCAN"}, "the_hole's_capture_is": {"inverted": "HSE06, DD-r²SCAN, HISS and r²SCAN"}, "range_of_λ_among_the_hybrids_as_percent_of_its_mean": 6}, "atoms_in_HSE06": {"orbital_that_takes_the_carrier": "By Löwdin's projections at x = 0.5 and one k-point, which can make like atoms differ, it has 12% on La6 (mostly d), 11% on La5 (mostly d), 11% on La4 (mostly d), 11% on La2 (mostly d), 10% on La3 (mostly d) and 10% on La1 (mostly d), and 79% on the half of the atoms that is furthest from the defect.", "bonds_and_near_distances_that_change_most_Å_from_0_to_-1": ["O8–La2 2.754 → 2.865", "La6–O14 2.743 → 2.848", "La6–O11 2.785 → 2.886", "O10–La1 2.734 → 2.833", "La5–O13 2.746 → 2.844", "O9–La4 2.787 → 2.884"], "columns": "atom | place at x = 0, in Å from the defect's middle | move to x = 1, in Å | moments at x = 0 and 1, in μB", "nearest_atoms": ["Bi1 | 0.00 0.00 0.00 | 0.00 0.00 0.00 | 0.00 0.00", "O1 | 0.00 0.00 2.17 | 0.00 0.00 -0.01 | 0.00 0.00", "O2 | -1.91 -1.09 0.47 | 0.00 0.01 0.00 | 0.00 0.00", "O3 | 1.91 -1.09 0.47 | 0.00 0.00 0.01 | 0.00 0.00", "O4 | 0.00 2.20 0.47 | 0.00 0.00 -0.01 | 0.00 0.00", "O5 | 0.00 -2.51 -1.72 | 0.01 0.00 0.00 | 0.00 0.00", "O6 | 2.19 1.26 -1.72 | 0.01 0.00 0.02 | 0.00 0.00", "O7 | -2.19 1.26 -1.72 | -0.01 0.01 0.00 | 0.00 0.00", "O8 | -7.89 4.57 -1.67 | 0.00 0.04 0.04 | 0.00 0.00", "O9 | -9.90 1.10 -7.84 | -0.04 0.01 -0.02 | 0.00 0.00", "La1 | -3.93 2.27 -3.19 | -0.04 -0.04 -0.04 | 0.00 0.11", "O10 | -3.95 4.54 -1.67 | 0.00 0.04 0.03 | 0.00 0.00", "O11 | -3.90 4.58 -7.82 | 0.03 0.02 -0.03 | 0.00 0.00", "La2 | -7.88 2.28 -3.20 | 0.05 -0.04 -0.04 | 0.00 0.12", "La3 | -5.90 -1.14 -3.20 | 0.00 0.05 -0.04 | 0.00 0.11", "La4 | -7.87 -0.01 -6.28 | 0.05 0.03 0.04 | 0.00 0.12", "O12 | -3.94 2.28 -5.66 | 0.08 0.04 -0.02 | 0.00 0.03", "La5 | -3.93 0.00 -6.29 | -0.05 0.03 0.04 | 0.00 0.12", "O13 | -1.95 1.14 -7.81 | 0.04 0.02 -0.03 | 0.00 0.00", "O14 | -7.90 4.56 -7.79 | -0.03 0.02 -0.03 | 0.00 0.00", "O15 | -5.91 -1.14 -5.65 | 0.00 -0.09 -0.03 | 0.00 0.03", "O16 | -7.86 0.00 -3.84 | -0.08 -0.05 0.03 | 0.00 0.03", "La6 | -5.91 3.41 -6.29 | 0.00 -0.07 0.05 | 0.00 0.12"], "about_those_places": "The cell is periodic, and some of these atoms lie nearer to each other, or to the defect's middle, by their images in the next cell than by these places."}, "curves_in_HSE06": {"columns": "x | Q in u½Å | the cell's energy in eV above its own minimum, of Bi_La(0) | of Bi_La(-1). Brackets mark a point that the curve leaves out, as one charge's electrons are changing their state there or before it, and a dash one that wasn't obtained.", "points": ["-1.91 | -5.30 | 2.600 | –", "-1.40 | -3.89 | 1.400 | –", "-0.92 | -2.55 | 0.600 | (0.837)", "-0.44 | -1.23 | 0.140 | (0.424)", "0.00 | 0.00 | 0.000 | (0.297)", "0.25 | 0.69 | 0.044 | (0.249)", "0.50 | 1.39 | 0.177 | 0.133", "0.75 | 2.08 | 0.397 | 0.036", "1.00 | 2.77 | 0.705 | 0.000", "1.50 | 4.15 | 1.577 | 0.160", "1.96 | 5.43 | 2.681 | 0.609", "2.44 | 6.76 | 4.140 | 1.404", "2.94 | 8.15 | 5.992 | 2.602"]}, "host_crystal": {"primitive_cell_Å": ["3.9352 0.0000 0.0000", "-1.9676 3.4080 0.0000", "0.0000 0.0000 6.1270"], "supercell_matrix": [[2, 4, 0], [2, -2, 0], [-1, -2, -2]], "nearest_image_Å": 13.6, "means_over_directions_in_r²SCAN": {"optical_permittivity": 4.45, "static_permittivity": 26.2, "mean_longitudinal_optical_phonon_meV": 64}, "masses_of_one_band_and_valley_in_HSE06": {"electron": {"density_of_states": 1.0, "harmonic_mean": 1.0}, "hole": {"density_of_states": 2.3, "harmonic_mean": 1.9}}}, "notes_on_the_results": {"notes_with_values_in_HSE06_unless_they_name_another_method": ["This Bi_La(-1) lies 0.70 eV above the lowest that was found at that charge, and so is metastable. The level between the two charges' lowest states is at 4.31 eV from the valence band's edge.", "Bi_La(-1) is never the lowest charge (a negative U), by at least 0.31 eV: 0 and -2 are equal at 4.00 eV from the valence band's edge.", "In r²SCAN the level lies outside the gap, so one of the two charges would give up its carrier to a band.", "The carrier lies on a few of the host's atoms, with much of it far from the defect. So this is probably the host's own polaron, held at most by the defect's charge and strain.", "With no defect, this host traps electrons in HSE06, and this level is little deeper than that, if at all. "]}, "run_times": ["HSE06 relaxation and search for lower electronic states in our DFT code, 4 runs (120 atoms): 21 to 41 s each on one H100.", "HSE06 in our DFT code: both charges' relaxations, the points of both curves, and the searches for lower electronic states (120 atoms): 156 s on one H100.", "HSE06 relaxation of the perfect supercell, and band edges in the primitive cell, in our DFT code (120 atoms): 19 s on one H200.", "HSE06 electron–phonon couplings with the band edges in our DFT code (120 atoms): 146 s on one H100.", "DD-r²SCAN in our DFT code: both charges' relaxations, the points of both curves, and the searches for lower electronic states (120 atoms): 236 s on one H100.", "DD-r²SCAN relaxation of the perfect supercell, and band edges in the primitive cell, in our DFT code (120 atoms): 19 s on one H200.", "HISS in our DFT code: both charges' relaxations, the points of both curves, and the searches for lower electronic states (120 atoms): 201 s on one H100.", "HISS relaxation of the perfect supercell, and band edges in the primitive cell, in our DFT code (120 atoms): 31 s on one H200.", "r²SCAN in our DFT code: both charges' relaxations, the points of both curves, and the searches for lower electronic states (120 atoms): 1,156 s on 32 vCPUs (AMD EPYC 9755).", "r²SCAN relaxation of the perfect supercell, and band edges in the primitive cell, in our DFT code (120 atoms): 18 s on 32 vCPUs (AMD EPYC)."]}